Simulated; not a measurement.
{"formula": "La5Sn2OSe", "space_group": "P4/mmm", "property": "relaxed structure and formation energy", "method": {"name": "r²SCAN+rVV10", "program": "dft", "known_error": "On compounds with a large volume per atom in our tests, it missed measured formation enthalpies by 0.06 eV per atom and volumes by 1.7% on average. Its competing phases and elements may have used any of our builds. Put on one zero, their energies agreed within 0.13 meV per atom in nine of ten, but about one magnetic run in fifty ended in another state."}, "notes": ["A learned potential took the relaxation's first steps, and DFT finished it. No distortion of lower symmetry was looked for, except any that an order of spins or orbitals brings, so the crystal may be unstable against one.", "The values with spin–orbit coupling rest on a further run, with no atom moved and the spins started along c. All the others leave it out.", "The hull is built from a list of measured and predicted phases of these elements, in the same method. Most of those were relaxed by a learned potential and then loosely by DFT, which in a few left the potential's cell as it was.", "The states at the Fermi level are averaged over about 0.1 eV.", "A label such as La1 counts that element's sites, in the structure's order.", "Our list of phases has no other structure of this formula, so none was compared."], "caution": "Some of these results are doubtful; see the notes after them.", "structure": {"cell": {"a": 4.742, "c": 11.916}, "sites": [["La", "1a", 0, 0, 0], ["La", "2e", 0, 0.5, 0.5], ["La", "2h", 0.5, 0.5, 0.2437], ["Sn", "2g", 0, 0, 0.2852], ["O", "1d", 0.5, 0.5, 0.5], ["Se", "1c", 0.5, 0.5, 0]], "relaxed_in": "r²SCAN+rVV10", "before_relaxation": {"source": "a calculated one from the Alexandria database", "space_group": "P4/mmm", "cell": {"a": 4.751, "c": 12.045}, "sites": [["La", "1a", 0, 0, 0], ["La", "2e", 0, 0.5, 0.5], ["La", "2h", 0.5, 0.5, 0.2414], ["Sn", "2g", 0, 0, 0.2847], ["O", "1d", 0.5, 0.5, 0.5], ["Se", "1c", 0.5, 0.5, 0]]}}, "values": {"formation_energy_eV_per_atom": -1.627, "energy_above_hull_meV_per_atom": 84, "cohesive_energy_eV_per_atom": 5.36, "band_gap_eV": 0.0, "states_at_fermi_level_per_eV_per_atom": 0.61, "unenhanced_sommerfeld_coefficient_mJ_per_K2_per_mol_of_atoms": 1.44, "density_g_per_cm3": 6.36, "volume_Å3_per_atom": 29.78, "magnetic_order": "ferromagnetic", "kind_of_order_is_decided_in_this_method": false, "net_moment_μB_per_formula_unit": 1.1, "formation_energy_with_spin_orbit_eV_per_atom": -1.63, "band_gap_with_spin_orbit_eV": 0.0, "states_at_fermi_level_with_spin_orbit_per_eV_per_atom": 0.6, "dimensions_of_bonding": 3, "is_polar": false, "nearest_neighbours_Å": {"La–O": 2.37, "La–Se": 2.9, "La–Sn": 3.39}, "neighbours": {"La1": "4 Se at 3.35 Å and 2 Sn at 3.40 Å", "La2": "2 O at 2.37 Å (180° apart), 8 La (4 at 3.35 and 4 at 3.87 Å) and 4 Sn at 3.49 Å", "La3": "1 Se at 2.90 Å, 1 O at 3.05 Å, 4 Sn at 3.39 Å and 4 La at 3.87 Å", "Sn": "9 La (4 at 3.39, 1 at 3.40 and 4 at 3.49 Å)", "O": "6 La (4 at 2.37 and 2 at 3.05 Å)", "Se": "6 La (2 at 2.90 and 4 at 3.35 Å, the nearest two 180° apart)"}, "lowest_mixture_of_other_formulas": [{"formula": "La5Sn3O", "space_group": "I4/mcm", "share_of_atoms": 0.5, "formation_energy_eV_per_atom": -1.453, "structure_is_by_analogy": true}, {"formula": "La3SnO", "space_group": "Pm-3m", "share_of_atoms": 0.278, "formation_energy_eV_per_atom": -1.724, "structure_is_from": "Alexandria"}, {"formula": "LaSe", "space_group": "Fm-3m", "share_of_atoms": 0.222, "formation_energy_eV_per_atom": -2.274, "structure_is_from": "the Materials Project"}], "energy_above_that_mixture_meV_per_atom": 84}, "notes_on_the_results": {"notes": ["Through its 4 Se, La1 shares edges with 4 La, and corners with 12 La (La–Se–La 90 to 180°). Through its 2 O, La2 shares corners with 10 La (La–O–La 90 to 180°). Through its 1 O and 1 Se, La3 shares corners with 10 La (La–O/Se–La 90 to 180°). That count leaves out Sn.", "The formation energy is relative to double hcp La, grey Sn, O₂ molecules and trigonal Se.", "The magnetic order is undecided, since the lowest states are too close to rank with confidence. DFT often gives a metal weak moments that the real one lacks, so this one's may not be real."]}, "run_times": {"relaxation_and_ground_state": ["The learned potential PET-MAD, first guess at the structure, which DFT may not use (9 atoms): 11 s on 4 vCPUs (AMD EPYC).", "r²SCAN+rVV10 single point, 10 runs (9 atoms): from 12 s (128 k-points, light settings) to 53 s (128 k-points, spin-polarised, light settings) on 4 vCPUs, summing to 4.2 min.", "r²SCAN+rVV10 single point, 3 runs (spin-polarised): from 24 s (9 atoms, 384 k-points) to 45 s (18 atoms, 64 k-points, light settings) on 16 vCPUs (AMD EPYC), summing to 96 s.", "r²SCAN+rVV10 relaxation, 2 runs (9 atoms, 144 k-points): 10 s (4 steps) and 14 s (spin-polarised, 6 steps) on 16 vCPUs (AMD EPYC).", "r²SCAN+rVV10 single point with band energies (9 atoms, 384 k-points, bands at 104 k-points, spin-polarised): 22 s on 16 vCPUs (AMD EPYC).", "r²SCAN+rVV10 single point with density of states (9 atoms, 72 k-points, 576-point k-mesh for the density of states, spin-polarised): 15 s on 16 vCPUs (AMD EPYC).", "r²SCAN+rVV10+SOC single point with density of states (9 atoms, 72 k-points, 576-point k-mesh for the density of states): 37 s on 16 vCPUs (AMD EPYC).", "Together these used 69 vCPU-minutes."]}}